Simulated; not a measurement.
{"formula": "C6H6AgNO3S", "space_group": "P2_1/c", "property": "relaxed structure and formation energy", "method": {"name": "r²SCAN+rVV10", "program": "dft", "known_error": "On molecular and organic crystals with hydrogen in our tests, none with a Hubbard U, it put 14 formation energies 0.1 eV per atom below their measured enthalpies, and made volumes 5% too small, on average. Its competing phases and elements may have used any of our builds. Put on one zero, their energies agreed within 0.13 meV per atom in nine of ten, but about one magnetic run in fifty ended in another state."}, "notes": ["The hull is built from a list of measured and predicted phases of these elements, in the same method. Most of those were relaxed by a learned potential and then loosely by DFT, which in a few left the potential's cell as it was.", "In our tests the cohesive energies of 22 transition metals missed by 0.4 eV per atom on average, and a compound carries its elements' errors in proportion.", "The formation energy leaves out zero-point energy, which matters with so much hydrogen, and in our tests those of compounds rich in N–H bonds lay 0.06 to 0.19 eV per atom below their measured enthalpies.", "An organic compound can lie far above the hull and still keep, since its bonds change only over high barriers.", "The groups are judged by their atoms' distances, and leave out bonds to metals.", "A label such as C1 counts that element's sites, in the structure's order.", "The formation energy is relative to fcc Ag, graphite, O₂ molecules, N₂ molecules, H₂ molecules and orthorhombic S₈.", "Our list of phases has no other structure of this formula, so none was compared.", "r²SCAN+rVV10 puts Cu's and Ag's filled d levels too high, so such a compound's gap is typically 0.6 to 1.1 eV too narrow, and can close."], "structure": {"cell": {"a": 9.104, "b": 8.778, "c": 9.383, "beta": 100.9}, "sites": [["Ag", "4e", 0.0398, 0.2173, 0.1153], ["C", "4e", 0.3257, 0.093, 0.6258], ["C", "4e", 0.3716, 0.615, 0.7571], ["C", "4e", 0.3812, 0.0334, 0.7633], ["C", "4e", 0.4224, 0.1648, 0.5476], ["C", "4e", 0.4265, 0.676, 0.8941], ["C", "4e", 0.4674, 0.5433, 0.6793], ["O", "4e", 0.1067, 0.5046, 0.7608], ["O", "4e", 0.1247, 0.7263, 0.2069], ["O", "4e", 0.1652, 0.5822, 0.5285], ["N", "4e", 0.1712, 0.0803, 0.5673], ["H", "4e", 0.127, -0.0101, 0.613], ["H", "4e", 0.1519, 0.0657, 0.4573], ["H", "4e", 0.3053, 0.522, 0.3231], ["H", "4e", 0.3513, 0.7319, 0.9546], ["H", "4e", 0.3789, 0.2103, 0.4403], ["H", "4e", 0.4221, 0.4945, 0.5744], ["S", "4e", 0.1792, 0.6202, 0.6827]], "relaxed_in": "r²SCAN+rVV10", "before_relaxation": {"source": "a measured one from the Crystallography Open Database", "space_group": "P2_1/c", "cell": {"a": 9.109, "b": 8.91, "c": 9.546, "beta": 100.08}, "sites": [["Ag", "4e", 0.034, 0.2053, 0.1088], ["C", "4e", 0.3246, 0.0992, 0.6305], ["C", "4e", 0.3748, 0.6153, 0.7597], ["C", "4e", 0.3783, 0.0411, 0.763], ["C", "4e", 0.4215, 0.1663, 0.5522], ["C", "4e", 0.4274, 0.6742, 0.8925], ["C", "4e", 0.4713, 0.5486, 0.6826], ["O", "4e", 0.1141, 0.5061, 0.7688], ["O", "4e", 0.1282, 0.7312, 0.2107], ["O", "4e", 0.1685, 0.5784, 0.5405], ["N", "4e", 0.1691, 0.091, 0.5739], ["H", "4e", 0.134, 0.01, 0.619], ["H", "4e", 0.158, 0.09, 0.472], ["H", "4e", 0.32, 0.511, 0.313], ["H", "4e", 0.367, 0.722, 0.951], ["H", "4e", 0.39, 0.205, 0.455], ["H", "4e", 0.439, 0.518, 0.595], ["S", "4e", 0.1827, 0.6188, 0.6899]]}}, "values": {"formation_energy_eV_per_atom": -0.335, "energy_above_hull_meV_per_atom": 235, "cohesive_energy_eV_per_atom": 4.77, "band_gap_eV": 3.32, "gap_is_direct": false, "least_direct_gap_eV": 3.35, "density_g_per_cm3": 2.53, "volume_Å3_per_atom": 10.23, "magnetic_order": "none", "covalent_groups_of_non_metals_per_formula_unit": {"C6H6NO3S": 1}, "dimensions_of_bonding": 3, "is_polar": false, "nearest_neighbours_Å": {"N–H": 1.02, "C–H": 1.08, "C–C": 1.38, "O–S": 1.47, "Ag–N": 2.23}, "neighbours": {"Ag": "1 N at 2.23 Å and 3 O (1 at 2.39, 1 at 2.40 and 1 at 2.44 Å) [AgNO₃, with angles of 76 to 132°]", "C1": "2 C at 1.39 and 1.40 Å and 1 N at 1.41 Å", "C2": "2 C at 1.39 Å (120° apart) and 1 S at 1.76 Å", "C3, C4, C5 and C6": "1 H at 1.08 to 1.09 Å and 2 C at 1.38 to 1.40 Å (C–C–C 120°)", "O1, O2 and O3": "1 S at 1.47 to 1.48 Å and 1 Ag at 2.39 to 2.44 Å (S–O–Ag 111 to 114°)", "N": "2 H at 1.02 Å (109° apart), 1 C at 1.41 Å and 1 Ag at 2.23 Å (C–N–Ag 113°)", "H1": "1 N at 1.02 Å, facing 1 O at 2.09 Å (N–H···O 157°)", "H2": "1 N at 1.02 Å, facing 1 O at 1.91 Å (N–H···O 168°)", "H3, H4, H5 and H6": "1 C at 1.08 to 1.09 Å", "S": "3 O (2 at 1.47 and 1 at 1.48 Å) and 1 C at 1.76 Å"}, "lowest_mixture_of_other_formulas": [{"formula": "(NH4)4(CO3)(HCO3)2·H2O", "space_group": "Fmm2", "share_of_atoms": 0.514, "formation_energy_eV_per_atom": -0.915, "structure_is_from": "the Materials Project"}, {"formula": "C", "share_of_atoms": 0.292}, {"formula": "H2O", "space_group": "R-3", "share_of_atoms": 0.083, "formation_energy_eV_per_atom": -1.067, "structure_is_from": "the Materials Project"}, {"formula": "AgS2", "space_group": "Pa-3", "share_of_atoms": 0.056, "formation_energy_eV_per_atom": -0.093, "structure_is_by_analogy": true}, {"formula": "Ag2S", "space_group": "P2_1/c", "share_of_atoms": 0.056, "formation_energy_eV_per_atom": -0.107, "structure_is_from": "the Materials Project"}], "energy_above_that_mixture_meV_per_atom": 235}, "measured": ["Measured at an unlisted temperature: a = 9.109 Å, b = 8.910 Å, c = 9.546 Å and β = 100.08° (Pan et al., Zeitschrift für Kristallographie - New Crystal Structures 218, 253, 2003; COD 8100344). The relaxed volume is 3.5% smaller. In the measured cell, the relaxed fractional coordinates put every atom but H within 0.13 Å of its measured place, and every H within 0.31 Å. A measured place of H is often rough, above all where it was found with X-rays, which hardly see H and put it too near the atom that it is bonded to.", "Measured: volume 10.67 Å³/atom (293 K, diffraction).", "Measured: volume 10.59 Å³/atom (293 K, diffraction)."], "notes_on_the_results": {"notes": ["DFT reaches this structure both by itself and after a learned potential has taken the relaxation's first steps. No distortion of lower symmetry was looked for, except any that an order of spins or orbitals brings, so the crystal may be unstable against one.", "Through its 3 O and 1 N, Ag shares corners with 3 S. Through its 3 O, S shares corners with 3 Ag. That count leaves out C.", "No moments survive from a start with parallel spins.", "The band gap is indirect, from Γ to the zone-boundary point k = (0.5, 0, 0). The least direct gap lies at a point near k = (0.24, 0, −0.08). Here k is in the reciprocal axes of the conventional cell."]}, "run_times": {"relaxation_and_ground_state": ["The learned potential PET-MAD, first guess at the structure, which DFT may not use (72 atoms): 36 s on 4 vCPUs (AMD EPYC).", "r²SCAN+rVV10 single point, 3 runs (72 atoms): from 20 s (18 k-points, spin-polarised) to 23 s (60 k-points) on 16 vCPUs (AMD EPYC), summing to 64 s.", "r²SCAN+rVV10 relaxation, 2 runs (72 atoms): 19 s (8 k-points, 7 steps) and 33 s (18 k-points, 10 steps) on 16 vCPUs (AMD EPYC).", "r²SCAN+rVV10 single point with band energies, 4 runs (72 atoms, 18 k-points): from 23 s (bands at 23 k-points) to 32 s (bands at 47 k-points) on 16 vCPUs (AMD EPYC), summing to 1.9 min.", "Together these used 64 vCPU-minutes."]}}